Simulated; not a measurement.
{"material": "amorphous SiO₂/largely crystalline HfO₂ with an oxide layer of 75% Pb and 25% Ce", "family": "dipole layers between amorphous silica and largely crystalline hafnia", "design": {"dopant": "Pb", "codopant": "Ce", "share": 25}, "added_cations_1e14_per_cm2": {"Ce": 1.81, "Pb": 5.44}, "method": "Learned potentials made this structure. NEP89 quenched the two films, and PET-MAD relaxed them, and then, with every mass set to 25 u, melted the middle of the stack at 5000 K, held it at 3200 K for 4.5 ps, cooled it to 1400 K in 9 ps and then to 100 K, and relaxed it. r²SCAN at 500 eV (PAW, Γ point, dipole correction) then relaxed it for up to 12 steps, towards 0.12 eV/Å. Atoms tagged 0 stayed where the potentials put them, and those tagged 2 moved as one body. The undoped stacks' and crystalline oxides' values were calculated beforehand in the DFT code, with the same PAW files. A threshold shift is the vacuum step of a blank, which is the same stack with a layer of HfO₂, less this stack's.", "check_against_measurements": "This method missed its check: for six elements, differences between mean shifts were 0.32 V off, where 0.25 was allowed and predicting no change gives 0.44. That supports a large change's direction, and not its size. The other quantities are unchecked. No measured shift was compared for Ce. No measured shift was compared for Pb.", "limits": "There is no silicon channel, gate metal or fixed charge, and the layer was put at the interface by hand. The potentials have no explicit long-range electrostatics. PET-MAD's energies favour large dipoles more than r²SCAN's do, so it probably exaggerates differences between layers. The slab's free faces can set its gap. The melt's height is fixed by an assumed volume for each oxide, which the added thickness mostly repeats.", "note": "This is one small glass. Its step scatters from glass to glass by 0.6 to 1.2 V, depending on the layer, so only the mean of many is a prediction. A state's shares are as the DFT code divides it among the atoms, and another division would give other shares.", "zero_of_the_shifts": "The blank only adds HfO₂ to HfO₂, which should shift nothing, yet its vacuum step lies 0.26 ± 0.05 V from that of the stack with no layer, for an unknown cause. So the zero of these shifts is unsure by about that much, and those from the blank were mostly more negative than the measured ones.", "threshold_shift_of_all_cells_V": {"mean": -0.707, "standard_error": 0.065, "cells": 122, "mean_from_the_stack_with_no_layer": -0.448}, "r2SCAN": {"vacuum_step_hafnia_less_silica_eV": 0.051, "slab_gap_eV": 0.739, "highest_filled_state_shares": {"O": 0.7, "Si": 0.03, "Hf": 0.01, "Pb": 0.24, "Ce": 0.01}, "lowest_empty_state_shares": {"O": 0.04, "Si": 0.0, "Hf": 0.0, "Pb": 0.0, "Ce": 0.95}, "threshold_shift_V": -1.468, "largest_force_left_eV_per_angstrom": 0.102, "dopants": {"Ce": {"effective_coordination_number": 3.75, "oxygen_bond_angstrom": 2.127, "share_of_its_oxygens_on_Si": 0.25, "share_of_its_oxygens_on_Hf": 0.75}, "Pb": {"effective_coordination_number": 4.45, "oxygen_bond_angstrom": 2.456, "share_of_its_oxygens_on_Si": 0.35, "share_of_its_oxygens_on_Hf": 0.7}}, "Si_O_Si_bridges": 42, "oxygens_on_one_Si": 12, "O_O_bonds": 0}, "structure_from_the_learned_potentials": {"cell_angstrom": [10.5, 10.5, 30.0], "elements": "O O O O O O Si O O O O O Si Si O O Si O O Si O O Si Si O O O Si O Si Si O O O O O Si O O O Si O O Si Si Si O Si Si Si Si Si O O Si Si O O O O O Si O O Si O O O O O O O Hf O Hf Hf O Hf Hf Hf O Hf O O O O O O O Hf Hf O Hf Hf O O O O Hf O O O Hf O O O O Hf O O O O O Hf O O O Hf Hf Hf O Hf O O O Hf Hf O O O O O O O O O O Hf Hf O O O Hf O O O Pb O O O O Pb Ce O O Pb O Pb O Ce Pb Pb", "tags": "110111010000111101000011111101010110011010100010111110011111100110000001211121212222122121212111212211212112111221112111122221221122122221211122111111111111111111", "positions_angstrom": [[8.987, 3.896, 11.247], [3.207, 10.488, 12.744], [5.738, 10.232, 6.432], [6.574, 7.628, 13.706], [3.324, 2.74, 12.262], [4.526, 1.081, 10.761], [6.43, 6.566, 7.661], [1.481, 8.375, 12.075], [1.25, 0.537, 7.546], [0.655, 1.933, 5.425], [3.642, 8.702, 6.871], [6.142, 5.999, 9.182], [6.362, 2.584, 13.506], [4.883, 6.43, 10.139], [10.067, 1.392, 9.264], [7.619, 2.106, 14.339], [0.728, 7.141, 8.062], [2.23, 1.866, 9.618], [9.621, 7.134, 5.515], [8.644, 1.46, 8.4], [10.139, 5.967, 7.819], [3.02, 0.403, 5.753], [3.194, 4.386, 11.845], [8.678, 9.978, 12.011], [7.658, 6.401, 11.582], [8.586, 1.116, 11.52], [7.257, 9.184, 11.712], [8.204, 7.484, 17.751], [0.461, 9.756, 5.32], [6.747, 7.665, 12.113], [0.999, 1.764, 8.582], [4.159, 5.072, 10.712], [2.16, 6.698, 7.409], [0.866, 7.456, 9.643], [6.68, 2.944, 11.926], [4.944, 6.432, 6.946], [1.363, 0.512, 5.929], [7.745, 2.407, 9.405], [3.25, 3.637, 15.509], [7.773, 0.113, 8.174], [3.389, 0.652, 9.706], [8.379, 9.39, 6.003], [9.688, 9.025, 11.103], [7.14, 9.61, 7.06], [4.124, 10.233, 6.81], [3.674, 7.267, 7.581], [5.32, 1.32, 13.369], [10.28, 2.947, 6.41], [0.252, 7.782, 11.106], [4.173, 4.604, 14.662], [1.998, 9.894, 11.789], [7.953, 2.574, 11.012], [8.867, 5.101, 13.602], [0.056, 8.493, 7.466], [9.87, 8.713, 6.014], [4.108, 1.292, 12.325], [0.858, 0.501, 11.926], [8.961, 10.006, 13.596], [3.457, 5.141, 13.25], [1.674, 4.387, 11.356], [0.124, 2.641, 13.796], [9.252, 5.818, 6.463], [8.962, 2.128, 6.948], [5.317, 7.395, 11.36], [8.9, 5.46, 12.079], [9.746, 4.379, 5.819], [3.961, 7.389, 9.177], [6.796, 8.162, 7.724], [7.65, 5.815, 6.868], [4.055, 0.388, 8.304], [0.745, 3.134, 7.726], [2.591, 9.872, 10.265], [5.26, 6.738, 23.15], [3.881, 6.933, 18.747], [3.275, 2.634, 20.197], [1.52, 0.879, 17.875], [5.26, 2.854, 24.623], [7.046, 8.236, 20.582], [3.51, 4.15, 24.253], [9.437, 1.964, 15.285], [1.76, 2.855, 24.626], [7.012, 9.402, 24.251], [0.01, 0.372, 22.865], [7.01, 2.901, 22.669], [6.958, 4.462, 19.973], [5.263, 8.107, 24.621], [5.26, 0.047, 24.675], [1.215, 9.529, 17.066], [3.508, 2.9, 22.668], [8.102, 4.15, 18.036], [3.51, 9.401, 24.251], [7.884, 7.826, 16.189], [7.008, 4.151, 24.253], [0.159, 2.552, 20.416], [9.612, 3.974, 19.439], [1.828, 7.054, 21.058], [3.51, 0.373, 22.861], [8.921, 6.041, 17.909], [8.758, 6.737, 23.151], [0.014, 8.151, 22.664], [5.213, 9.266, 20.174], [8.8, 1.847, 21.098], [0.011, 9.398, 24.252], [1.77, 1.439, 21.06], [3.512, 5.623, 22.864], [9.158, 8.712, 18.215], [5.181, 1.828, 20.901], [1.76, 6.737, 23.149], [9.035, 3.463, 16.433], [1.404, 4.175, 20.758], [7.605, 2.149, 18.659], [8.761, 8.106, 24.622], [8.76, 0.048, 24.68], [6.991, 2.604, 20.554], [1.647, 2.747, 18.762], [2.716, 9.243, 19.227], [0.011, 2.898, 22.671], [4.679, 10.046, 18.377], [8.35, 0.229, 18.298], [3.58, 7.935, 20.504], [6.508, 10.298, 17.688], [5.262, 1.488, 23.15], [3.512, 8.15, 22.666], [1.76, 5.296, 24.676], [5.26, 5.297, 24.678], [5.422, 5.602, 19.078], [1.76, 1.487, 23.153], [8.762, 2.856, 24.626], [4.134, 4.217, 19.52], [0.836, 1.795, 16.29], [8.757, 5.296, 24.679], [7.009, 5.623, 22.863], [8.034, 9.896, 20.203], [7.014, 8.151, 22.665], [1.76, 8.105, 24.62], [7.013, 0.375, 22.863], [1.761, 0.046, 24.678], [2.42, 7.911, 17.501], [0.009, 4.151, 24.255], [3.576, 1.206, 18.546], [5.343, 6.806, 20.977], [8.772, 7.102, 20.97], [8.762, 1.488, 23.154], [0.008, 5.623, 22.865], [5.557, 3.833, 14.14], [1.118, 6.649, 18.4], [3.772, 7.81, 14.472], [8.902, 0.3, 16.314], [10.323, 0.865, 18.996], [6.33, 4.875, 17.48], [6.859, 7.379, 18.721], [1.43, 4.08, 16.658], [0.234, 5.811, 20.031], [1.955, 7.265, 15.674], [4.652, 5.98, 15.353], [7.004, 9.741, 15.067], [4.083, 8.992, 16.798], [10.384, 9.218, 20.507], [10.188, 6.388, 11.677], [0.575, 2.61, 11.885], [10.371, 8.617, 15.481], [7.202, 5.778, 15.089]]}, "structure_after_r2SCAN": {"cell_angstrom": [10.5, 10.5, 30.0], "elements": "O O O O O O Si O O O O O Si Si O O Si O O Si O O Si Si O O O Si O Si Si O O O O O Si O O O Si O O Si Si Si O Si Si Si Si Si O O Si Si O O O O O Si O O Si O O O O O O O Hf O Hf Hf O Hf Hf Hf O Hf O O O O O O O Hf Hf O Hf Hf O O O O Hf O O O Hf O O O O Hf O O O O O Hf O O O Hf Hf Hf O Hf O O O Hf Hf O O O O O O O O O O Hf Hf O O O Hf O O O Pb O O O O Pb Ce O O Pb O Pb O Ce Pb Pb", "tags": "110111010000111101000011111101010110011010100010111110011111100110000001211121212222122121212111212211212112111221112111122221221122122221211122111111111111111111", "positions_angstrom": [[9.026, 3.894, 11.2], [3.227, 10.515, 12.748], [5.738, 10.232, 6.432], [6.668, 7.599, 13.716], [3.403, 2.758, 12.276], [4.552, 1.096, 10.759], [6.43, 6.566, 7.661], [1.504, 8.407, 12.074], [1.25, 0.537, 7.546], [0.655, 1.933, 5.425], [3.642, 8.702, 6.871], [6.142, 5.999, 9.182], [6.431, 2.556, 13.541], [4.903, 6.456, 10.154], [10.068, 1.382, 9.249], [7.702, 2.073, 14.355], [0.728, 7.141, 8.062], [2.244, 1.882, 9.598], [9.621, 7.134, 5.515], [8.644, 1.46, 8.4], [10.139, 5.967, 7.819], [3.02, 0.403, 5.753], [3.267, 4.403, 11.902], [8.728, 9.987, 12.036], [7.696, 6.39, 11.571], [8.631, 1.123, 11.53], [7.313, 9.185, 11.729], [8.306, 7.421, 17.815], [0.461, 9.756, 5.32], [6.805, 7.664, 12.125], [0.999, 1.764, 8.582], [4.189, 5.104, 10.744], [2.16, 6.698, 7.409], [0.887, 7.473, 9.633], [6.74, 2.946, 11.961], [4.944, 6.432, 6.946], [1.363, 0.512, 5.929], [7.748, 2.396, 9.413], [3.318, 3.662, 15.571], [7.773, 0.113, 8.174], [3.404, 0.674, 9.712], [8.379, 9.39, 6.003], [9.729, 9.053, 11.091], [7.14, 9.61, 7.06], [4.124, 10.233, 6.81], [3.674, 7.267, 7.581], [5.381, 1.298, 13.369], [10.28, 2.947, 6.41], [0.285, 7.809, 11.103], [4.262, 4.606, 14.722], [2.016, 9.928, 11.793], [7.988, 2.568, 11.019], [8.968, 5.039, 13.556], [0.056, 8.493, 7.466], [9.87, 8.713, 6.014], [4.158, 1.299, 12.335], [0.898, 0.562, 11.896], [9.039, 10.002, 13.61], [3.561, 5.139, 13.302], [1.728, 4.409, 11.449], [0.209, 2.583, 13.868], [9.252, 5.818, 6.463], [8.962, 2.128, 6.948], [5.375, 7.427, 11.352], [8.949, 5.459, 12.051], [9.746, 4.379, 5.819], [3.961, 7.389, 9.177], [6.796, 8.162, 7.724], [7.65, 5.815, 6.868], [4.055, 0.388, 8.304], [0.745, 3.134, 7.726], [2.613, 9.893, 10.27], [5.352, 6.694, 23.222], [3.981, 6.871, 18.815], [3.373, 2.593, 20.287], [1.608, 0.859, 17.947], [5.352, 2.81, 24.695], [7.138, 8.176, 20.66], [3.602, 4.106, 24.325], [9.511, 1.909, 15.359], [1.852, 2.81, 24.697], [7.103, 9.357, 24.322], [0.102, 0.327, 22.936], [7.102, 2.856, 22.74], [7.075, 4.431, 20.03], [5.354, 8.062, 24.693], [5.352, 0.002, 24.747], [1.314, 9.496, 17.158], [3.6, 2.855, 22.74], [8.196, 4.091, 18.113], [3.602, 9.356, 24.322], [7.95, 7.75, 16.252], [7.1, 4.106, 24.325], [0.241, 2.489, 20.5], [9.719, 3.922, 19.509], [1.919, 7.01, 21.116], [3.602, 0.328, 22.933], [9.028, 5.98, 17.962], [8.85, 6.692, 23.223], [0.106, 8.107, 22.736], [5.323, 9.209, 20.232], [8.879, 1.807, 21.168], [0.102, 9.354, 24.324], [1.861, 1.384, 21.118], [3.603, 5.579, 22.936], [9.264, 8.661, 18.24], [5.27, 1.782, 20.977], [1.852, 6.692, 23.22], [9.091, 3.406, 16.48], [1.518, 4.112, 20.845], [7.693, 2.099, 18.748], [8.852, 8.061, 24.694], [8.852, 0.003, 24.752], [7.073, 2.581, 20.638], [1.738, 2.722, 18.828], [2.829, 9.177, 19.308], [0.103, 2.854, 22.743], [4.774, 10.006, 18.457], [8.442, 0.188, 18.384], [3.69, 7.876, 20.582], [6.601, 10.264, 17.758], [5.353, 1.443, 23.222], [3.603, 8.105, 22.738], [1.852, 5.252, 24.748], [5.352, 5.252, 24.749], [5.53, 5.55, 19.132], [1.852, 1.442, 23.224], [8.853, 2.811, 24.697], [4.269, 4.143, 19.567], [0.901, 1.758, 16.358], [8.848, 5.252, 24.751], [7.101, 5.578, 22.935], [8.149, 9.825, 20.262], [7.106, 8.107, 22.737], [1.852, 8.06, 24.692], [7.104, 0.33, 22.934], [1.853, 0.001, 24.75], [2.519, 7.862, 17.589], [0.101, 4.106, 24.326], [3.659, 1.153, 18.616], [5.446, 6.743, 21.04], [8.876, 7.062, 21.029], [8.854, 1.443, 23.226], [0.1, 5.578, 22.937], [5.627, 3.791, 14.201], [1.224, 6.574, 18.429], [3.916, 7.868, 14.612], [8.98, 0.252, 16.373], [10.408, 0.831, 19.06], [6.447, 4.84, 17.526], [6.974, 7.327, 18.794], [1.505, 4.064, 16.766], [0.339, 5.748, 20.108], [2.073, 7.262, 15.735], [4.783, 5.975, 15.396], [7.103, 9.685, 15.167], [4.196, 8.932, 16.876], [10.482, 9.143, 20.575], [10.225, 6.405, 11.651], [0.588, 2.679, 11.967], [10.484, 8.586, 15.6], [7.301, 5.741, 15.116]]}, "run_times": ["melt and quench of 2 cells with the learned potential PET-MAD, 64 runs (162 atoms): 2,190 to 7,304 s each on 4 vCPUs (AMD EPYC, Intel Xeon).", "r²SCAN relaxation, 128 runs (162 atoms): 320 to 14,587 s each on 16 vCPUs (AMD EPYC, Intel Xeon).", "HSE06 single point, 3 runs (162 atoms): 591 to 923 s each on 16 vCPUs (AMD EPYC)."]}